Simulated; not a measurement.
{"formula": "PrAuSn", "space_group": "P6_3/mmc", "property": "Mössbauer parameters", "of": {"nucleus": "197Au"}, "method": {"name": "r²SCAN", "program": "our DFT code", "known_error": "Those of linear gold(I) were 11 to 38% too small, and those of square-planar gold(III) up to 1.9 mm/s off, most of all where the measured one is near zero."}, "notes": ["Spin–orbit coupling is left out, which can move the gradients at and beside Au and Sn. In our tests it moved some heavy elements' by next to nothing, and Bi's in Bi₂Se₃ by over half.", "The line was fitted to shifts from −1.47 to +2.45 mm/s, so one outside that range may be further off.", "The remaining notes are on the crystal's structure and ground state.", "A real form can lie above another if it is made at high pressure or temperature. DFT can also misrank two forms, as r²SCAN puts rutile above anatase, and hcp Co above bcc.", "Pr is calculated as trivalent, with its 4f electrons held in the core, so their moment and levels are left out. Its PAW file is pslibrary's, regenerated with an added f projector that was set by agreement with VASP.", "The ground state's values with spin–orbit coupling are our DFT code's without it, plus the changes that VASP finds in r²SCAN, since our DFT code can't add it with our PAW files that hold 4f electrons in the core."], "structure": {"cell": {"a": 4.695, "c": 8.18}, "sites": [["Pr", "2a", 0, 0, 0], ["Au", "2c", "1/3", "2/3", 0.25], ["Sn", "2d", "1/3", "2/3", 0.75]], "relaxed_in": "r²SCAN", "starting_structure": "a calculated one from the Materials Project"}, "values": {"sites": {"Au": {"isomer_shift_mm_per_s": null, "quadrupole_splitting_mm_per_s": 3.41, "Vzz_1e21_V_per_m2": 32.2, "asymmetry": 0, "Vzz_axis": "along c"}}}, "ground_state": {"method": "r²SCAN", "program": "our DFT code", "energy_above_hull_meV_per_atom": 53, "magnetic_order_without_4f_moments": "none"}, "notes_on_the_results": {"notes": ["The parameters are for atoms at rest. Velocities are for the γ ray of 77.3 keV. The splitting has the sign of eQVzz, for the ground level's tabulated quadrupole moment Q of +547 mb (Stone, IAEA, INDC(NDS)-0833, 2021).", "At Au the isomer shift comes out as +3.39 mm/s.", "By Löwdin's projections in our DFT code, Au's d orbitals hold 9.64 electrons, and dxy + dx²−y² − (dxz + dyz)/2 − dz² is −0.08, with z along the axis of Vzz. These counts move charge from anions to cations, so they compare only between sites with like neighbours, and to about 0.03 electron. A positive imbalance makes Vzz more positive, but uneven p orbitals, which aren't counted, often outweigh it.", "The isomer shift is against a source in Pt, from the density at the nucleus by a straight line that is fitted to the measured shifts of 12 sites. It misses those by nearly a fifth of their range, so the shift isn't given as a value. Any hyperfine field from the 4f moments of Pr is left out.", "The remaining notes are on the crystal's structure and ground state.", "The crystal lies 53 meV per atom above another structure of this formula, one built by analogy with a form of SmAuSn, in space group F-43m."]}, "run_times": {"this_property": ["Our DFT code, r²SCAN single point with electric field gradients (6 atoms, 3,000 k-points): 68 s on 4 vCPUs (Intel Xeon).", "Our DFT code, r²SCAN single point with electric field gradients on a coarser k-mesh as a check (6 atoms, 1,568 k-points): 42 s on 4 vCPUs (Intel Xeon).", "Our DFT code, r²SCAN single point (6 atoms, 726 k-points): 15 s on 4 vCPUs (AMD EPYC).", "Together these used 8.3 vCPU-minutes."]}}